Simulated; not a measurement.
{"formula": "La2O3", "space_group": "Ia-3", "property": "formation and cohesive energy", "units": {"formation energy": "eV per atom", "cohesive energy": "eV per atom"}, "notes": ["The measured volume is a single paper's, mostly at room temperature, and other papers' can differ from it by 1 or 2%.", "These energies are for 0 K, without zero-point motion, and without spin–orbit coupling unless their method names it.", "The starting structure is a calculated one from the Materials Project, with 40 atoms in the primitive cell.", "A method without structure_from relaxed the crystal itself. Its time sums all of its runs on this crystal, with any search of magnetic orders. A method with structure_from starts from that ground state, whose runs its time leaves out, and so does one with relaxed_again_from, which then relaxes the crystal by its own method. Runs on elements and free atoms, which many crystals share, are mostly left out too. Machines differ, so like runs' times can differ severalfold. K-points are counted before symmetry."], "calculated": {"learned potentials": [{"method": "MACE-MPA-0 (a learned potential that was trained on PBE), at its own relaxed structure and not DFT's", "program": "UPET 0.3.1; MACE 0.3.16; ASE 3.30", "values": {"formation energy": -3.416}, "vCPU_hours": 0.5, "longest_run": "The learned potentials MACE-MPA-0, PET-MAD, PET-OMat and PET-OMATPES, relaxation in each (25 atoms): 65 s on 4 vCPUs (AMD EPYC)", "time_is_shared_with": ["PET-MAD", "PET-OMATPES", "PET-OMat"]}, {"method": "PET-MAD (a learned potential that was trained on r²SCAN), at its own relaxed structure and not DFT's", "program": "UPET 0.3.1; MACE 0.3.16; ASE 3.30", "values": {"formation energy": -3.685}, "vCPU_hours": 0.5, "longest_run": "The learned potentials MACE-MPA-0, PET-MAD, PET-OMat and PET-OMATPES, relaxation in each (25 atoms): 65 s on 4 vCPUs (AMD EPYC)", "time_is_shared_with": ["PET-OMATPES", "PET-OMat", "MACE-MPA-0"]}, {"method": "PET-OMat (a learned potential that was trained on PBE), at its own relaxed structure and not DFT's", "program": "UPET 0.3.1; MACE 0.3.16; ASE 3.30", "values": {"formation energy": -3.458}, "vCPU_hours": 0.5, "longest_run": "The learned potentials MACE-MPA-0, PET-MAD, PET-OMat and PET-OMATPES, relaxation in each (25 atoms): 65 s on 4 vCPUs (AMD EPYC)", "time_is_shared_with": ["PET-MAD", "PET-OMATPES", "MACE-MPA-0"]}, {"method": "PET-OMATPES (a learned potential that was trained on r²SCAN), at its own relaxed structure and not DFT's", "program": "UPET 0.3.1; MACE 0.3.16; ASE 3.30", "values": {"formation energy": -3.709}, "vCPU_hours": 0.5, "longest_run": "The learned potentials MACE-MPA-0, PET-MAD, PET-OMat and PET-OMATPES, relaxation in each (25 atoms): 65 s on 4 vCPUs (AMD EPYC)", "time_is_shared_with": ["PET-MAD", "PET-OMat", "MACE-MPA-0"]}], "the local density approximation": [{"method": "LDA", "program": "our DFT code", "notes": ["Its PAW files were made for PBE, and in tests two programs' LDA formation energies typically differed by 0.01 eV per atom, and by 0.02 in oxides."], "values": {"formation energy": -3.699}, "volume_above_measured_percent": -5.8, "vCPU_hours": 0.53, "longest_run": "Our DFT code, LDA single point with band energies (40 atoms, 3×3×3 k-mesh, bands at 19 k-points): 56 s on 16 vCPUs (Intel Xeon)"}], "GGAs": [{"method": "BLYP", "program": "our DFT code", "values": {"formation energy": -3.597}, "volume_above_measured_percent": 3.2, "vCPU_hours": 0.48, "longest_run": "Our DFT code, BLYP single point (40 atoms, 3×3×3 k-mesh, spin-polarised): 60 s on 4 vCPUs (Intel Xeon)"}, {"method": "PBE", "program": "VASP 6.6.1", "values": {"formation energy": -3.427}, "volume_above_measured_percent": -0.4}, {"method": "PBE", "program": "our DFT code", "values": {"formation energy": -3.417}, "volume_above_measured_percent": -0.3, "vCPU_hours": 0.51, "longest_run": "Our DFT code, PBE single point (40 atoms, 3×3×3 k-mesh, spin-polarised): 57 s on 4 vCPUs (Intel Xeon)"}, {"method": "PBEsol", "program": "our DFT code", "values": {"formation energy": -3.46}, "volume_above_measured_percent": -3.6, "vCPU_hours": 0.42, "longest_run": "Our DFT code, PBEsol single point (40 atoms, 3×3×3 k-mesh, spin-polarised): 60 s on 4 vCPUs (Intel Xeon)"}, {"method": "PBEsol", "program": "VASP 6.6.1", "values": {"formation energy": -3.474}, "volume_above_measured_percent": -3.8}, {"method": "revPBE", "program": "our DFT code", "values": {"formation energy": -3.288}, "volume_above_measured_percent": 1.5, "vCPU_hours": 0.63, "longest_run": "Our DFT code, revPBE single point (40 atoms, 3×3×3 k-mesh, spin-polarised): 59 s on 4 vCPUs (Intel Xeon)"}, {"method": "RPBE", "program": "our DFT code", "values": {"formation energy": -3.283}, "volume_above_measured_percent": 2.1, "vCPU_hours": 0.5, "longest_run": "Our DFT code, RPBE single point (40 atoms, 3×3×3 k-mesh, spin-polarised): 61 s on 4 vCPUs (Intel Xeon)"}], "GGAs with dispersion forces": [{"method": "BEEF-vdW", "program": "VASP 6.6.1", "values": {"formation energy": -3.479}, "volume_above_measured_percent": 1.0}, {"method": "optB86b-vdW", "program": "VASP 6.6.1", "values": {"formation energy": -3.588}, "volume_above_measured_percent": -2.1}, {"method": "optB88-vdW", "program": "VASP 6.6.1", "values": {"formation energy": -3.69}, "volume_above_measured_percent": -1.0}, {"method": "PBE+D3", "program": "our DFT code", "values": {"formation energy": -3.473}, "volume_above_measured_percent": -2.1, "vCPU_hours": 0.64, "longest_run": "Our DFT code, PBE+D3 single point with band energies (40 atoms, 3×3×3 k-mesh, bands at 19 k-points): 60 s on 16 vCPUs (Intel Xeon)"}, {"method": "rev-vdW-DF2", "program": "VASP 6.6.1", "values": {"formation energy": -3.582}, "volume_above_measured_percent": -1.8}, {"method": "revPBE+D3", "program": "our DFT code", "values": {"formation energy": -3.401}, "volume_above_measured_percent": -2.0, "vCPU_hours": 0.49, "longest_run": "Our DFT code, revPBE+D3 single point (40 atoms, 3×3×3 k-mesh, spin-polarised): 60 s on 4 vCPUs (Intel Xeon)"}, {"method": "rVV10", "program": "VASP 6.6.1", "values": {"formation energy": -3.621}, "volume_above_measured_percent": 1.0}, {"method": "vdW-DF-cx", "program": "VASP 6.6.1", "values": {"formation energy": -3.519}, "volume_above_measured_percent": -3.0}, {"method": "vdW-DF2", "program": "VASP 6.6.1", "values": {"formation energy": -3.8}, "volume_above_measured_percent": 5.1}, {"method": "vdW-DF3-opt2", "program": "VASP 6.6.1", "values": {"formation energy": -3.612}, "volume_above_measured_percent": -2.2}, {"method": "BEEF-vdW, with its ensemble's spread", "program": "VASP 6.6.1", "relaxed_again_from": "r²SCAN", "uncertainty_of_the_calculation": {"formation energy": 0.29}, "values": {"formation energy": -3.479}}], "meta-GGAs": [{"method": "LAK", "program": "VASP 6.6.1", "values": {"formation energy": -3.699}, "volume_above_measured_percent": 1.5, "notes_on_the_results": {"notes": ["Its formation energy is from double hcp La (space group P6_3/mmc, antiferromagnetic in LAK, unlike the real metal) and O₂ molecules."]}}, {"method": "MS2", "program": "VASP 6.6.1", "values": {"formation energy": -3.5}, "volume_above_measured_percent": -2.9}, {"method": "revTPSS", "program": "VASP 6.6.1", "notes": ["In our tests this functional took one or more elements, which it isn't run on, to energies that seem too low by over 0.1 eV per atom. A compound could do the same."], "values": {"formation energy": -3.425}, "volume_above_measured_percent": -1.4}, {"method": "r²SCAN", "program": "our DFT code", "values": {"formation energy": -3.68, "cohesive energy": 6.96}, "volume_above_measured_percent": -1.1, "vCPU_hours": 0.39, "longest_run": "Our DFT code, r²SCAN single point with band energies (40 atoms, 3×3×3 k-mesh, bands at 25 k-points): 20 s on 16 vCPUs (AMD EPYC)"}, {"method": "r²SCAN", "program": "ABINIT 10.8.3", "notes": ["With this program's PAW files, the formation energies of some oxides, nitrides and fluorides lay 0.04 to 0.07 eV per atom from another program's in tests."], "values": {"formation energy": -3.648}, "volume_above_measured_percent": -0.4}, {"method": "r²SCAN+D3", "program": "our DFT code", "values": {"formation energy": -3.71}, "volume_above_measured_percent": -1.9, "vCPU_hours": 0.56, "longest_run": "Our DFT code, r²SCAN+D3 single point with band energies (40 atoms, 3×3×3 k-mesh, bands at 19 k-points): 39 s on 16 vCPUs (Intel Xeon)"}, {"method": "r²SCAN+D4", "program": "our DFT code", "values": {"formation energy": -3.729}, "volume_above_measured_percent": -1.8, "vCPU_hours": 0.63, "longest_run": "Our DFT code, r²SCAN+D4 single point (40 atoms, 3×3×3 k-mesh, spin-polarised): 39 s on 16 vCPUs (Intel Xeon)"}, {"method": "r²SCAN+rVV10", "program": "our DFT code", "values": {"formation energy": -3.716, "cohesive energy": 7.12}, "volume_above_measured_percent": -2.0, "vCPU_hours": 0.33, "H100_GPU_hours": 0.00094, "longest_run": "Our DFT code, r²SCAN+rVV10 single point with band energies (40 atoms, 3×3×3 k-mesh, bands at 19 k-points): 77 s on 4 vCPUs (Intel Xeon)"}, {"method": "SCAN", "program": "VASP 6.6.1", "values": {"formation energy": -3.728}, "volume_above_measured_percent": -2.1}], "hybrid functionals": [{"method": "B3LYP", "program": "our DFT code", "values": {"formation energy": -3.752}, "volume_above_measured_percent": 1.1, "vCPU_hours": 1.0, "longest_run": "Our DFT code, B3LYP relaxation (40 atoms, 2×2×2 k-mesh, 5 steps): 48 s on 16 vCPUs (AMD EPYC)"}, {"method": "HSE06", "program": "our DFT code", "values": {"formation energy": -3.532}, "volume_above_measured_percent": -1.9, "vCPU_hours": 0.87, "H100_GPU_hours": 0.00091, "longest_run": "Our DFT code, HSE06 relaxation (40 atoms, 2×2×2 k-mesh, 4 steps): 78 s on 16 vCPUs (Intel Xeon)"}, {"method": "HSE06+D3", "program": "our DFT code", "values": {"formation energy": -3.587}, "volume_above_measured_percent": -4.4, "vCPU_hours": 1.4, "longest_run": "Our DFT code, HSE06+D3 relaxation (40 atoms, 2×2×2 k-mesh, 5 steps): 2.4 min on 16 vCPUs (Intel Xeon)"}, {"method": "HSEsol", "program": "our DFT code", "values": {"formation energy": -3.59}, "volume_above_measured_percent": -4.0, "vCPU_hours": 6.9, "longest_run": "Our DFT code, HSEsol relaxation (40 atoms, 2×2×2 k-mesh, 6 steps): 19 min on 16 vCPUs (Intel Xeon)"}, {"method": "PBE0", "program": "our DFT code", "values": {"formation energy": -3.57}, "volume_above_measured_percent": -1.8, "vCPU_hours": 1.7, "longest_run": "Our DFT code, PBE0 relaxation (40 atoms, 2×2×2 k-mesh, 4 steps): 3.6 min on 16 vCPUs (Intel Xeon)"}, {"method": "r²SCAN0", "program": "our DFT code", "values": {"formation energy": -3.748}, "volume_above_measured_percent": -2.0, "vCPU_hours": 1.5, "longest_run": "Our DFT code, r²SCAN single point with band energies (40 atoms, 3×3×3 k-mesh, bands at 25 k-points): 98 s on 16 vCPUs (Intel Xeon)"}, {"method": "r²SCANh", "program": "our DFT code", "values": {"formation energy": -3.709}, "volume_above_measured_percent": -1.4, "vCPU_hours": 0.94, "longest_run": "Our DFT code, r²SCANh relaxation (40 atoms, 2×2×2 k-mesh, 4 steps): 61 s on 16 vCPUs (Intel Xeon)"}], "quantum Monte Carlo and coupled clusters": [{"method": "diffusion Monte Carlo", "program": "QMCPACK 4.4.0; Quantum ESPRESSO 7.5", "structure_from": "r²SCAN", "uncertainty_of_the_calculation": {"cohesive energy": 0.08}, "notes": ["Spin–orbit coupling, which is left out, lowers the free atoms by about 0.03 eV per atom, by measured or calculated levels, so the cohesive energy of La₂O₃ is too high by up to about that much, here and in a functional alike."], "values": {"cohesive energy": 7.2}, "notes_on_the_results": {"notes": ["In our tests, repeated runs of single compounds of Sc, Y and La differed by up to about 0.2 eV per atom, so the cohesive energy of La₂O₃ may be less sure than its error suggests."]}}]}, "without_a_value": [{"methods": ["HSE06 in VASP", "r²SCAN in VASP"], "why": "It gave no result. The electrons did not reach self-consistency."}, {"methods": ["AM05 in VASP"], "why": "It ran, and gave no value of this that we count. Its report says: Elemental O couldn't be calculated in AM05, so there is no formation energy."}, {"methods": ["r²SCAN-L in VASP"], "why": "Our set-up doesn't run it."}, {"methods": ["OFR2 in VASP"], "why": "Our set-up doesn't run it."}, {"methods": ["AFQMC on cohesion, on r²SCAN in our DFT code"], "why": "Our set-up doesn't run it: AFQMC isn't set up for La, for want of an atomic dataset with which its Hartree–Fock and RPA parts are known to be sound."}, {"methods": ["the RPA on formation and cohesion, on r²SCAN in our DFT code"], "why": "Our set-up doesn't run it: For the cell of this crystal, with 40 atoms in 737 Å³, one of the RPA's runs could outlast the 20 hours on 32 vCPUs that a run is given here. The time also goes by a cell's electrons and its symmetry."}]}